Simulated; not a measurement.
{"formula": "MgPdCuAu", "space_group": "Pmmm", "property": "relaxed structure and formation energy", "method": {"name": "r²SCAN", "program": "dft", "known_error": "On alloys and other crystals with few anions or none in our tests, it missed measured formation enthalpies by 0.05 eV per atom and volumes by 1.5% on average. Its competing phases and elements may have used one too. Put on one zero, their energies agreed within 0.13 meV per atom in nine of ten, but about one magnetic run in fifty ended in another state."}, "notes": ["A learned potential took the relaxation's first steps, and DFT finished it. No distortion of lower symmetry was looked for, except any that an order of spins or orbitals brings, so the crystal may be unstable against one.", "The values with spin–orbit coupling rest on a further run, with no atom moved. All the others leave it out.", "The hull is built from a list of measured and predicted phases of these elements, in the same method. Most of those were relaxed by a learned potential and then loosely by DFT, which in a few left the potential's cell as it was.", "In our tests the cohesive energies of 22 transition metals missed by 0.4 eV per atom on average, and a compound carries its elements' errors in proportion.", "The states at the Fermi level are averaged over about 0.1 eV.", "Our list of phases has no other structure of this formula, so none was compared."], "structure": {"cell": {"a": 3.717, "b": 3.95, "c": 4.057}, "sites": [["Mg", "1a", 0, 0, 0], ["Pd", "1f", 0.5, 0.5, 0], ["Cu", "1g", 0, 0.5, 0.5], ["Au", "1d", 0.5, 0, 0.5]], "relaxed_in": "r²SCAN", "before_relaxation": {"source": "a calculated one from the Alexandria database", "space_group": "Pmmm", "cell": {"a": 3.789, "b": 3.967, "c": 4.109}, "sites": [["Mg", "1a", 0, 0, 0], ["Pd", "1f", 0.5, 0.5, 0], ["Cu", "1g", 0, 0.5, 0.5], ["Au", "1d", 0.5, 0, 0.5]]}}, "values": {"formation_energy_eV_per_atom": -0.453, "energy_above_hull_meV_per_atom": 0, "cohesive_energy_eV_per_atom": 3.74, "band_gap_eV": 0.0, "states_at_fermi_level_per_eV_per_atom": 0.19, "unenhanced_sommerfeld_coefficient_mJ_per_K2_per_mol_of_atoms": 0.45, "density_g_per_cm3": 10.91, "volume_Å3_per_atom": 14.89, "magnetic_order": "none", "formation_energy_with_spin_orbit_eV_per_atom": -0.461, "band_gap_with_spin_orbit_eV": 0.0, "states_at_fermi_level_with_spin_orbit_per_eV_per_atom": 0.2, "dimensions_of_bonding": 3, "is_polar": false, "nearest_neighbours_Å": {"Cu–Au": 2.71, "Mg–Pd": 2.71}, "neighbours": {"Mg": "4 Pd at 2.71 Å, 4 Au at 2.75 Å and 4 Cu at 2.83 Å [cuboctahedron]", "Pd": "4 Mg at 2.71 Å, 4 Cu at 2.75 Å and 4 Au at 2.83 Å [cuboctahedron]", "Cu": "4 Au at 2.71 Å, 4 Pd at 2.75 Å and 4 Mg at 2.83 Å [cuboctahedron]", "Au": "4 Cu at 2.71 Å, 4 Mg at 2.75 Å and 4 Pd at 2.83 Å [cuboctahedron]"}, "shortest_distances_of_other_pairs_Å": {"Mg–Mg": 3.72, "Pd–Pd": 3.72, "Cu–Cu": 3.72, "Au–Au": 3.72}, "lowest_mixture_of_other_formulas": [{"formula": "MgPdAu2", "space_group": "P4/mmm", "share_of_atoms": 0.5, "formation_energy_eV_per_atom": -0.536, "structure_is_from": "Alexandria"}, {"formula": "MgPd", "space_group": "Pm-3m", "share_of_atoms": 0.25, "formation_energy_eV_per_atom": -0.717, "structure_is_from": "the Materials Project"}, {"formula": "Cu", "share_of_atoms": 0.25}], "energy_above_that_mixture_meV_per_atom": -6}, "notes_on_the_results": {"notes": ["The formation energy is relative to hcp Mg, fcc Pd (ferromagnetic in r²SCAN, unlike the real metal; the moments lower it by about 10 meV per atom), fcc Cu and fcc Au.", "No lower state came from starting with parallel spins."]}, "run_times": {"relaxation_and_ground_state": ["The learned potential PET-MAD, first guess at the structure, which DFT may not use (4 atoms): 15 s on 4 vCPUs (AMD EPYC).", "r²SCAN single point, 4 runs (4 atoms): from 8 s (150 k-points, spin-polarised) to 12 s (560 k-points, spin-polarised, light settings) on 4 vCPUs (AMD EPYC), summing to 39 s.", "r²SCAN relaxation (4 atoms, 640 k-points, 6 steps): 16 s on 4 vCPUs (AMD EPYC).", "r²SCAN relaxation (4 atoms, 3,432 k-points, 6 steps): 17 s on 16 vCPUs (AMD EPYC).", "r²SCAN single point with band energies (4 atoms, 700 k-points, bands at 564 k-points): 19 s on 4 vCPUs (AMD EPYC).", "r²SCAN single point with density of states (4 atoms, 2,662 k-points): 27 s on 4 vCPUs (AMD EPYC).", "r²SCAN+SOC single point with density of states (4 atoms, 2,662 k-points): 27 s on 16 vCPUs (AMD EPYC).", "Together these used 19 vCPU-minutes."]}}